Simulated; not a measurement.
{"formula": "Pd3Sn2Se2", "space_group": "R-3m", "property": "electric field gradients and quadrupole couplings", "method": {"name": "r²SCAN", "program": "dft", "known_error": "In our tests on 74 crystals, 83 quadrupole couplings of various elements lay typically 10% from the measured ones, and within 25% four times in five, though small ones can be far off."}, "notes": ["The gradients are for atoms at rest. Vzz is the tensor's principal value of largest size. A site's number counts its element's sites in the structure's order.", "Spin–orbit coupling is left out, which can move the gradients at and beside Sn. In our tests it moved some heavy elements' by next to nothing, and Bi's in Bi₂Se₃ by over half."], "caution": "Some of these results are doubtful; see the notes after them.", "values": {"sites": {"Pd": {"Vzz_1e21_V_per_m2": null}, "Sn1": {"Vzz_1e21_V_per_m2": -22.5, "asymmetry": 0.0}, "Sn2": {"Vzz_1e21_V_per_m2": 22.1, "asymmetry": 0.0}, "Se": {"Vzz_1e21_V_per_m2": 5.33, "asymmetry": 0.0, "Vzz_axis": "along c"}}}, "structure": {"cell": {"a": 5.907, "c": 14.176}, "sites": [["Pd", "9d", 0.5, 0, 0.5], ["Sn", "3a", 0, 0, 0], ["Sn", "3b", 0, 0, 0.5], ["Se", "6c", 0, 0, 0.2919]], "relaxed_in": "r²SCAN", "starting_structure": "a calculated one from the Alexandria database"}, "ground_state": {"method": "r²SCAN", "program": "dft", "energy_above_hull_meV_per_atom": 112, "magnetic_order": "none"}, "notes_on_the_results": {"notes": ["In 10²¹ V/m², Vzz comes out as −4.78 (asymmetry 0.12) at Pd. That isn't given as a value, since it's what is left of large parts that cancel, on which our codes have disagreed.", "By Löwdin's projections, Se's p orbital along the axis of Vzz holds 1.43 electrons, and the two across it 1.50 each on average. These counts move charge from anions to cations, so they compare only between sites with like neighbours, and to about 0.03 electron. In our tests an imbalance of under 0.2 electron followed the gradient poorly.", "At Sn1 and Sn2, a coarser mesh of k-points may change the gradient by up to a quarter, or by 0.04 × 10²¹ V/m² where it is small."]}, "run_times": {"this_property": ["r²SCAN single point with electric field gradients (7 atoms, 14×14×14 k-mesh): 17 s on 16 vCPUs (Intel Xeon).", "r²SCAN single point with electric field gradients (7 atoms, 11×11×11 k-mesh): 22 s on 4 vCPUs (AMD EPYC).", "r²SCAN single point (7 atoms, 676 k-points): 11 s on 4 vCPUs (AMD EPYC).", "Together these used 6.7 vCPU-minutes."]}}